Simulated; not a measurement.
{"formula": "NaTi2N3", "space_group": "Cmcm", "property": "spin–orbit splittings at the band edges", "method": {"name": "r²SCAN with spin–orbit coupling", "program": "dft", "known_error": "In our tests on 11 semiconductors with no atom heavier than tellurium, r²SCAN's split-off energies were typically 5% under the measured ones (in Carrier and Wei, arXiv:cond-mat/0403409), while its gaps are usually too narrow, and its spin splittings have had only one test against measurement (Sakano et al., arXiv:1205.3005)."}, "notes": ["The bands, and so the gap, were made self-consistent with spin–orbit coupling, with no atom moved.", "The crystal has an inversion, which with time reversal keeps every level twofold, so no band's spins are split."], "caution": "The crystal's structure or ground state is in some doubt; see the notes after the results.", "structure": {"cell": {"a": 10.39, "b": 6.653, "c": 4.233}, "sites": [["Na", "4c", 0, 0.1331, 0.25], ["Ti", "8g", 0.1677, 0.6571, 0.25], ["N", "4c", 0, 0.7557, 0.25], ["N", "8g", 0.1952, 0.3609, 0.25]], "relaxed_in": "r²SCAN", "starting_structure": "a calculated one, made by putting other elements into a structure from the Materials Project or the Crystallography Open Database and relaxing it with the learned potential PET-OMat"}, "values": {"r²SCAN_gap_without_the_coupling_eV": 0.26, "r²SCAN_gap_with_the_coupling_eV": 0.26, "valence_top_at": "Γ", "conduction_bottom_at": "Γ", "valence_spin_splitting_meV": 0, "valence_spin_splitting_coefficient_α_eV_Å": 0, "conduction_spin_splitting_meV": 0, "conduction_spin_splitting_coefficient_α_eV_Å": 0}, "ground_state": {"method": "r²SCAN", "program": "dft", "energy_above_hull_meV_per_atom": 73, "magnetic_order": "none"}, "notes_on_the_results": {"notes": ["Without the coupling, neither edge is a threefold level that lies clear of the other bands, so no split-off energy is given.", "The remaining notes are on the crystal's structure and ground state.", "The crystal lies 73 meV per atom above another structure of this formula, one from our own calculations in space group P-3m1.", "In r²SCAN, a gap as narrow as this crystal's is often half the real one, or less."]}, "run_times": {"this_property": ["r²SCAN+SOC single point with band energies (12 atoms, 96 k-points, with a search for the band edges over many further k-points): 8 s on 16 vCPUs (AMD EPYC)."]}}